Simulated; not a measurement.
{"formula": "Na2MoO4", "space_group": "Fd-3m", "property": "relaxed structure and ground state", "method": {"name": "PBE0", "program": "dft", "in_general": "The crystal is relaxed with density functional theory in a plane-wave PAW code, using PBE0, a hybrid functional with a quarter of exact exchange, with spin. DFT starts from a learned potential's guess (PET-MAD or PET-OMat) where that lies near the starting structure, and from the starting structure too where the guess goes far. A few collinear magnetic orders are tried wherever a moment survives, and the relaxation keeps the starting symmetry unless such an order lowers it. All this is at 0 K, for perfectly ordered crystals, without zero-point energy, spin–orbit coupling, a Hubbard U or long-range dispersion forces. Here r²SCAN relaxes each crystal first and searches its magnetic orders. PBE0 then relaxes it again on a coarser k-mesh, and its energy is corrected to the usual mesh by the change that r²SCAN shows between the two. In HSE06, where we tested it, that leaves an error of about 2 meV per atom in an insulator, and up to 20 in a metal. Where both functionals give a crystal no moments and a gap of over 0.15 eV, and r²SCAN shows that the coarser mesh displaces its structure, that is corrected in the same way."}, "structure": {"origin_choice": 2, "cell": {"a": 9.115}, "sites": [["Na", "16c", 0, 0, 0], ["Mo", "8b", 0.375, 0.375, 0.375], ["O", "32e", 0.2635, 0.2635, 0.2635]], "relaxed_in": "PBE0", "starting_structure": "a measured one from the Crystallography Open Database", "before_relaxation": {"space_group": "Fd-3m", "origin_choice": 2, "cell": {"a": 9.109}, "sites": [["Na", "16c", 0, 0, 0], ["Mo", "8b", 0.375, 0.375, 0.375], ["O", "32e", 0.2627, 0.2627, 0.2627]]}}, "values": {"volume_Å3_per_atom": 13.52, "density_g_per_cm3": 3.61, "formation_energy_eV_per_atom": -2.078, "band_gap_eV": 6.92, "least_direct_gap_eV": 6.94, "magnetic_order": "none"}, "measured": ["Measured at 298 K: a = 9.109 Å (Fortes, Acta Crystallographica E, 2015; COD 2240655). The relaxed volume is 0.2% larger. In the measured cell, the relaxed fractional coordinates put every atom within 0.02 Å of its measured place."], "notes_on_the_results": {"notes": ["Relaxed Na₂MoO₄: space group Fd-3m, 14 atoms in the primitive cell, 13.52 Å³ per atom, 3.61 g/cm³", "Neighbours: Na has 6 O at 2.41 Å [NaO₆ octahedron, angles 84 to 96°]. Mo has 4 O at 1.76 Å [MoO₄ tetrahedron]. O has 1 Mo at 1.76 Å and 3 Na at 2.41 Å. The shortest Na–Na distance is 3.22 Å, Na–Mo 3.78 Å and Mo–Mo 3.95 Å.", "Formation energy: −2.078 eV per atom, from bcc Na (space group Im-3m), bcc Mo (space group Im-3m) and O₂ molecules.", "Magnetism: no moments.", "r²SCAN had relaxed the crystal to 13.31 Å³ per atom.", "Band gap (PBE0): 6.92 eV, indirect, from Γ to a point near k = (0.48, 0, 0). The least direct gap is 6.94 eV, at Γ. On this structure r²SCAN's gap is 5.01 eV, and its least direct gap is 5.02 eV. Here k is in the reciprocal axes of the conventional cell."]}, "run_times": {"this_calculation": ["r²SCAN single point, 4 runs (14 atoms): from 3 s (16 k-points) to 5 s (4×4×4 k-mesh, spin-polarised) on 4 vCPUs (AMD EPYC), summing to 16 s.", "r²SCAN relaxation (14 atoms, 4×4×4 k-mesh, 5 steps): 5 s on 4 vCPUs (AMD EPYC).", "PBE0 relaxation (14 atoms, 16 k-points, 5 steps): 13 s on 16 vCPUs (Intel Xeon).", "r²SCAN single point with band energies, 2 runs (14 atoms, 4×4×4 k-mesh): 4 s (bands at 8 k-points) and 5 s (bands at 33 k-points) on 4 vCPUs (AMD EPYC).", "PBE0 single point with band energies (14 atoms, 3×3×3 k-mesh, bands at 1 k-point): 18 s on 16 vCPUs (AMD EPYC).", "Together these used 10 vCPU-minutes."]}}